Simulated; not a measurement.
{"material": "HfO2 with Sc on 12.5% of the cation sites and compensating vacancies on 3.12% of the O sites, as a (001) film at 0% biaxial strain", "series": ["HfO2 with 2n Sc on cation sites and n anion vacancies, in a cell of 32 formula units, as a (001) film at 0% strain: the number n changes", "Fluorite oxides with 4 Sc on cation sites and 2 anion vacancies, in a cell of 32 formula units, as a (001) film at 0% strain: the host changes", "HfO2 with 4 X on cation sites and 2 anion vacancies, in a cell of 32 formula units, as a (001) film at 0% strain: the element X changes", "HfO2 with 4 Sc on cation sites and 2 anion vacancies, in a cell of 32 formula units, as a (001) film: the strain changes"], "method": "Plane-wave PAW DFT in our DFT code, with static nuclei, in a neutral periodic cell of 32 formula units, Hf28Sc4O62. Structures were searched with the learned potential PET-MAD, which also proposed the steps, and relaxed on r²SCAN+rVV10's forces at the k-point (¼, ¼, ¼). Values in r²SCAN, PBEsol and LDA are each relaxed again in that functional, on its own lattice, and HSE06's are single points on the r²SCAN+rVV10 structures. Energies, gaps and charges are taken on four k-points that include Γ, after a search for lower electronic states, which also tries spin in the main method, and in the others if the gap is narrow. A gap is between the last filled and the first empty level there, a defect's included. The smooth cutoff is centred at 570 eV, or 510 eV in HSE06. The film is a bulk cell with no surfaces, whose plane is held at this strain from the same composition's stress-free polar phase (positive is tensile). It can stretch and shear out of that plane. The polar phase's long axis is a, its polar and spacer layers alternate along b, and its polar axis is c. Space groups are those of the pure oxides. The starting state was tested for a plateau by relaxing its atoms further, towards 0.001 eV/Å, and then its cell if they moved, and any fall of over 0.5 meV per formula unit was kept. The reversed states and any minimum on a route weren't tested so. The cations are in one fixed quasi-random arrangement. Coordinations are Hoppe's effective ones, with their weighted bond lengths. The dopants' and vacancies' sites aren't searched again in the reversed state, so it can differ in energy. Uniform reversal is a climbing elastic band on which the rows of anions along c are held in step, as is the ions' net shift along a and b. The atoms are otherwise free. A barrier is its top over the starting state. That top wasn't tested for a second unstable direction, so a lower way may lie beside it. The polarisation is half the charge that a reversal moves along c, by Berry phases. Those phases, and the images' and the reversed state's energies, are at (¼, ¼, ¼). The steepest slope is the field along c at which the band's own path would run downhill throughout. Nothing is relaxed in a field, so it only estimates the intrinsic coercive field. Real films switch by nuclei and moving walls, at lower fields. The free path holds no atoms, and its barrier depends on the cell's size. It was searched with PET-MAD, on which its way between the saddles rests. The other methods have only the saddle that is highest in the main one.", "known_errors": ["The checks against measurements give mean differences, for r²SCAN+rVV10 unless another method is named. Our marks were set beforehand. A value's is in brackets, and changes between compositions or stresses have to be within 50% of their size, with 80% going the right way.", "The polarisation by the tetragonal route, against spontaneous ones inferred from Y-doped HfO2 films: 12% off on 3 values (mark 20%). This met our marks.", "That polarisation, against √3 times the remanent one of (111) HfO2 films with Ce, Y or Zr: 2.1 times as large on 5 values (mark 20%); the changes are 46% off; 2 of 2 go the right way. This missed our marks. A remanent value counts only the part of a film that is polar and switches.", "The steepest slope of a uniform reversal's energy against its polarisation, on the route where it's least, against the coercive fields along c of (111) HfO2 films with Ce, Y or Zr: 7.7 times as large on 5 values (mark 50%). This missed our marks. Films switch by nuclei and moving walls.", "Barriers have no measured values. Other dopants weren't checked, nor the effects of vacancies or strain.", "VASP's r²SCAN+rVV10 differs by 4% on 22 barriers (of 74 meV per formula unit on average).", "In undoped crystals, on 24 barriers (of 106 meV per formula unit on average), the differences from the RPA are 5% for r²SCAN+rVV10, 7% for r²SCAN, 5% for PBEsol, 9% for LDA and 12% for HSE06.", "The free path is searched twice, the second time harder, and the lower sound one is kept. ", "Our DFT code warns that the Berry phases' mesh is coarse, but 2×2×4 k-points changed 15 polarisations by 0.3% at most.", "Another quasi-random arrangement of the dopants changed 48 uniform barriers by 11% on average, and 37 meV per formula unit at most."], "doubts": ["Some of these results are doubtful; see the notes after them."], "starting_state": {"r²SCAN+rVV10": {"a_b_c_A": [5.204, 5.03, 5.055], "angles_deg": [89.3, 89.8, 90.0], "volume_per_cation_site_A3": 33.08, "by_element": {"Sc": {"coordination": 6.1, "bond_A": 2.126, "bader_charge_e": 2.12}, "Hf": {"coordination": 6.6, "bond_A": 2.125, "bader_charge_e": 2.72}, "O": {"coordination": 3.4, "bond_A": 2.125, "bader_charge_e": -1.37}}, "mean_anion_shifts_from_fluorite_A": {"tetragonal_along_a": 0.303, "polar_along_c": 0.242, "antipolar_along_c": 0.243}, "mean_stress_in_the_plane_GPa": 0.0}, "gap_eV": {"r²SCAN+rVV10": 4.33, "HSE06": 5.44}}, "uniform_reversal": {"by the tetragonal structure": {"motion": "The threefold oxygens go back through their fluorite sites, and the same layers end polar.", "barrier_meV_per_formula_unit": {"r²SCAN+rVV10": 59.0, "r²SCAN": 59.8, "PBEsol": 56.8, "LDA": 54.1, "HSE06": 56.8}, "polarisation_uC_per_cm2": {"r²SCAN+rVV10": 43.0, "r²SCAN": 41.8, "PBEsol": 43.6, "LDA": 45.2}, "steepest_slope_as_a_field_there_and_back_MV_per_cm": {"r²SCAN+rVV10": [14.7, 12.3], "r²SCAN": [17.3, 13.0], "PBEsol": [15.8, 12.2], "LDA": [13.2, 10.7]}, "reversed_state's_energy_meV_per_formula_unit": {"r²SCAN+rVV10": 24.1, "r²SCAN": 23.4, "PBEsol": 23.6, "LDA": 24.7}, "r²SCAN+rVV10": {"tetragonal_minimum": "a distorted one, in which only 19% of the Hf and Zr that could have eight bonds keep them", "anions'_mean_travel_against_the_cations_A": 0.469, "effective_charge_of_an_anion_over_that_travel_e": -1.95, "images": {"charge_switched_uC_per_cm2": [0.0, 5.0, 11.2, 18.3, 25.9, 35.1, 42.1, 47.1, 53.6, 60.9, 71.2, 79.2, 85.9], "energy_meV_per_formula_unit": [0.0, 7.3, 22.5, 34.4, 39.1, 33.0, 26.9, 37.9, 54.4, 59.0, 53.2, 35.4, 24.1], "largest_force_left_eV_per_A": 0.04}}, "top": {"r²SCAN+rVV10": {"a_b_c_A": [5.204, 5.03, 5.053], "angles_deg": [89.6, 88.4, 90.0], "volume_per_cation_site_A3": 33.05, "by_element": {"Sc": {"coordination": 6.2, "bond_A": 2.14, "bader_charge_e": 2.13}, "Hf": {"coordination": 6.3, "bond_A": 2.121, "bader_charge_e": 2.73}, "O": {"coordination": 3.3, "bond_A": 2.125, "bader_charge_e": -1.37}}, "mean_anion_shifts_from_fluorite_A": {"tetragonal_along_a": 0.257, "polar_along_c": -0.085, "antipolar_along_c": -0.072}, "mean_stress_in_the_plane_GPa": 0.4}, "gap_eV": {"r²SCAN+rVV10": 4.64, "HSE06": 5.77}}}, "with the layers changing roles": {"motion": "The spacer layers turn polar as the polar ones turn into spacers. Halfway is the Pbcn structure, or the tetragonal one where the antipolar shift vanishes.", "barrier_meV_per_formula_unit": {"r²SCAN+rVV10": 60.2, "PBEsol": 56.8, "LDA": 61.0, "HSE06": 54.3}, "polarisation_uC_per_cm2": {"r²SCAN+rVV10": 45.1, "r²SCAN": 43.6, "PBEsol": 45.4, "LDA": 47.3}, "steepest_slope_as_a_field_there_and_back_MV_per_cm": {"r²SCAN+rVV10": [11.5, 14.2], "PBEsol": [10.9, 12.9], "LDA": [10.6, 12.5]}, "reversed_state's_energy_meV_per_formula_unit": {"r²SCAN+rVV10": 29.1, "r²SCAN": 28.4, "PBEsol": 30.2, "LDA": 32.8}, "no_field": "In r²SCAN the band takes another way, or is too irregular for one.", "antipolar_shift_near_halfway_A": {"r²SCAN+rVV10": 0.1, "r²SCAN": 0.23, "PBEsol": 0.1, "LDA": 0.07}, "r²SCAN+rVV10": {"anions'_mean_travel_against_the_cations_A": 0.494, "effective_charge_of_an_anion_over_that_travel_e": -1.95, "images": {"charge_switched_uC_per_cm2": [0.0, 2.8, 6.2, 10.5, 15.7, 22.2, 31.2, 43.0, 44.1, 46.9, 51.8, 56.1, 61.6, 67.3, 73.4, 75.8, 80.0, 83.7, 86.9, 90.1], "energy_meV_per_formula_unit": [0.0, 2.0, 8.1, 18.2, 29.7, 41.3, 51.1, 53.8, 53.9, 53.9, 53.4, 52.5, 52.3, 56.0, 60.3, 59.2, 52.3, 42.0, 32.9, 29.1], "largest_force_left_eV_per_A": 0.07}}, "top": {"r²SCAN+rVV10": {"a_b_c_A": [5.204, 5.03, 5.084], "angles_deg": [89.8, 87.6, 90.0], "volume_per_cation_site_A3": 33.24, "by_element": {"Sc": {"coordination": 6.1, "bond_A": 2.124, "bader_charge_e": 2.12}, "Hf": {"coordination": 6.3, "bond_A": 2.108, "bader_charge_e": 2.72}, "O": {"coordination": 3.3, "bond_A": 2.113, "bader_charge_e": -1.37}}, "mean_anion_shifts_from_fluorite_A": {"tetragonal_along_a": 0.301, "polar_along_c": -0.154, "antipolar_along_c": 0.195}, "mean_stress_in_the_plane_GPa": -2.4}, "gap_eV": {"r²SCAN+rVV10": 4.31, "HSE06": 5.4}}}, "across the cation planes": {"motion": "The threefold oxygens go on through a plane of cations, by the Pbcm structure. That moves charge the opposite way to the other two routes.", "barrier_meV_per_formula_unit": {"r²SCAN+rVV10": 158.1, "r²SCAN": 166.6, "PBEsol": 154.8, "LDA": 156.3, "HSE06": 180.0}, "polarisation_uC_per_cm2": {"r²SCAN+rVV10": 70.4, "r²SCAN": 70.9, "PBEsol": 69.8, "LDA": 70.1}, "steepest_slope_as_a_field_there_and_back_MV_per_cm": {"r²SCAN+rVV10": [16.9, 16.3], "r²SCAN": [16.9, 16.7], "PBEsol": [16.4, 16.5], "LDA": [17.4, 17.2]}, "reversed_state's_energy_meV_per_formula_unit": {"r²SCAN+rVV10": 7.2, "r²SCAN": 7.4, "PBEsol": 6.9, "LDA": 6.7}, "r²SCAN+rVV10": {"anions'_mean_travel_against_the_cations_A": 0.74, "effective_charge_of_an_anion_over_that_travel_e": -2.03, "images": {"charge_switched_uC_per_cm2": [0.0, 7.4, 17.8, 32.0, 50.2, 71.9, 91.5, 108.9, 122.9, 133.2, 140.8], "energy_meV_per_formula_unit": [0.0, 14.3, 50.4, 95.6, 138.5, 157.7, 141.9, 102.1, 56.4, 22.2, 7.2], "largest_force_left_eV_per_A": 0.04}}, "top": {"r²SCAN+rVV10": {"a_b_c_A": [5.204, 5.03, 4.996], "angles_deg": [94.0, 90.0, 90.0], "volume_per_cation_site_A3": 32.61, "by_element": {"Sc": {"coordination": 5.4, "bond_A": 2.101, "bader_charge_e": 2.1}, "Hf": {"coordination": 6.1, "bond_A": 2.109, "bader_charge_e": 2.71}, "O": {"coordination": 3.1, "bond_A": 2.099, "bader_charge_e": -1.36}}, "mean_anion_shifts_from_fluorite_A": {"tetragonal_along_a": 0.337, "polar_along_c": 0.613, "antipolar_along_c": 0.611}, "mean_stress_in_the_plane_GPa": -0.4}, "gap_eV": {"r²SCAN+rVV10": 3.95, "HSE06": 5.09}}}}, "easiest_uniform_route": {"r²SCAN+rVV10": "by the tetragonal structure or with the layers changing roles (within 2 meV)", "PBEsol": "by the tetragonal structure or with the layers changing roles (within 2 meV)", "LDA": "by the tetragonal structure", "HSE06": "with the layers changing roles"}, "lowest_free_path_found": {"search": "PET-MAD relaxed 14 paths, towards 3 reversed states. The one that was kept, by its r²SCAN+rVV10 top, began as the route across the cation planes, taken by single rows of oxygen. It has 7 high summits in PET-MAD, of which r²SCAN+rVV10 refined 2.", "barrier_meV_per_formula_unit": {"r²SCAN+rVV10": 26.7, "r²SCAN": 18.6, "PBEsol": 16.8, "LDA": 25.5, "HSE06": 18.8}, "PET-MAD": {"deepest_well_on_the_way_under_both_polar_states_meV_per_formula_unit": 47}, "r²SCAN+rVV10": {"barrier_eV_per_cell": 0.85, "barrier_over_the_lowest_uniform_one": 0.45, "rows_of_oxygen_at_the_top": {"under a fifth of the way": 1, "on their way": 5, "over four fifths of the way": 2}}, "top": {"r²SCAN+rVV10": {"a_b_c_A": [5.204, 5.03, 5.175], "angles_deg": [83.0, 89.9, 90.0], "volume_per_cation_site_A3": 33.61, "by_element": {"Sc": {"coordination": 6.4, "bond_A": 2.14, "bader_charge_e": 2.12}, "Hf": {"coordination": 6.5, "bond_A": 2.115, "bader_charge_e": 2.71}, "O": {"coordination": 3.4, "bond_A": 2.116, "bader_charge_e": -1.36}}, "mean_anion_shifts_from_fluorite_A": {"tetragonal_along_a": 0.247, "polar_along_c": 0.648, "antipolar_along_c": 0.651}, "mean_stress_in_the_plane_GPa": -0.6}, "gap_eV": {"r²SCAN+rVV10": 4.1, "HSE06": 5.23}}}, "changes": {"from": "HfO2 with Sc on 12.5% of the cation sites and compensating vacancies on 3.12% of the O sites, stress-free", "the barrier to uniform reversal by the tetragonal structure, in meV per formula unit": {"r²SCAN+rVV10": 0.8, "r²SCAN": -0.5, "PBEsol": 1.3, "LDA": 4.4, "HSE06": -0.1, "methods_agree_on_the_sign": "too close to tell"}, "the barrier to uniform reversal with the layers changing roles, in meV per formula unit": {"r²SCAN+rVV10": -1.6, "PBEsol": -2.1, "LDA": 2.8, "HSE06": -4.3, "methods_agree_on_the_sign": "no among these, but there is no value in r²SCAN"}, "the barrier to uniform reversal across the cation planes, in meV per formula unit": {"r²SCAN+rVV10": -5.6, "r²SCAN": -4.2, "PBEsol": -4.5, "LDA": -4.9, "HSE06": -5.7, "methods_agree_on_the_sign": "yes"}, "the barrier on the lowest free path found, in meV per formula unit": {"r²SCAN+rVV10": -9.8, "PBEsol": -17.2, "LDA": 0.6, "HSE06": -17.4, "methods_agree_on_the_sign": "too close to tell among these, but there is no value in r²SCAN", "note": "The other case's record lists a doubt on this. The two paths lead to different reversed states, by different routes, which the methods can rank differently."}, "the polarisation that reverses by the tetragonal structure, in μC/cm²": {"r²SCAN+rVV10": -0.2, "r²SCAN": -0.4, "PBEsol": -0.3, "LDA": -0.4, "methods_agree_on_the_sign": "too close to tell"}, "the polarisation that reverses across the cation planes, in μC/cm²": {"r²SCAN+rVV10": 0.5, "r²SCAN": 0.5, "PBEsol": 0.4, "LDA": 0.4, "methods_agree_on_the_sign": "yes"}}, "r²SCAN+rVV10_structure_at_the_top_by_the_tetragonal_structure": {"cell_A": [[10.409, 0.0, 0.0], [0.0, 10.059, 0.0], [0.275, 0.063, 10.102]], "fractional_positions": {"Sc": "0.9845 0.0078 0.0226; 0.2485 0.5046 0.2722; 0.4796 0.5064 0.5300; 0.4981 0.7333 0.7784", "Hf": "0.0082 0.0039 0.5195; 0.0039 0.2492 0.2711; 0.0028 0.2439 0.7727; 0.0002 0.5035 0.0201; 0.9952 0.4934 0.5204; 0.0015 0.7579 0.2563; 0.9855 0.7445 0.7560; 0.2623 0.0152 0.2706; 0.2536 0.0188 0.7743; 0.2525 0.2570 0.0220; 0.2464 0.2653 0.5108; 0.2465 0.5106 0.7692; 0.2511 0.7435 0.0285; 0.2309 0.7361 0.5089; 0.5095 0.0060 0.0330; 0.5184 0.0024 0.5129; 0.5010 0.2615 0.2754; 0.5080 0.2433 0.7685; 0.4865 0.5008 0.0257; 0.4987 0.7407 0.2832; 0.7645 0.0086 0.2753; 0.7605 0.0022 0.7740; 0.7459 0.2536 0.0194; 0.7391 0.2609 0.5101; 0.7599 0.5151 0.2711; 0.7536 0.5046 0.7731; 0.7368 0.7461 0.0274; 0.7297 0.7394 0.5299", "O": "0.1542 0.1257 0.1453; 0.1118 0.1277 0.3894; 0.1586 0.1272 0.6334; 0.1101 0.1115 0.8858; 0.0921 0.3696 0.1343; 0.1408 0.3804 0.3927; 0.0927 0.3700 0.6396; 0.1545 0.3763 0.8922; 0.1415 0.6201 0.1488; 0.0937 0.6363 0.4018; 0.1283 0.6166 0.6442; 0.1046 0.6506 0.8945; 0.0975 0.8633 0.1007; 0.1609 0.8725 0.3757; 0.1243 0.8755 0.6498; 0.4076 0.1294 0.1587; 0.3614 0.1267 0.4084; 0.4084 0.0883 0.6641; 0.3577 0.1156 0.9129; 0.3453 0.3828 0.1419; 0.3944 0.3782 0.3930; 0.3401 0.3779 0.6468; 0.4094 0.3647 0.8927; 0.3915 0.6389 0.1502; 0.3502 0.6247 0.3993; 0.3725 0.6465 0.6511; 0.3507 0.6053 0.9106; 0.3476 0.8931 0.1210; 0.4045 0.8752 0.4046; 0.3353 0.8521 0.8470; 0.6554 0.1061 0.1327; 0.6111 0.1275 0.3851; 0.6634 0.1096 0.6333; 0.6058 0.1132 0.8869; 0.5872 0.3498 0.1095; 0.6567 0.3676 0.3578; 0.5797 0.3457 0.6071; 0.6633 0.3499 0.8568; 0.6384 0.6113 0.1464; 0.6034 0.6231 0.4001; 0.6326 0.6048 0.6486; 0.6059 0.6098 0.8997; 0.5926 0.8594 0.1476; 0.6619 0.8803 0.3990; 0.5821 0.8569 0.6399; 0.6480 0.8701 0.8963; 0.8952 0.1417 0.1457; 0.8613 0.1386 0.3984; 0.9116 0.1182 0.6500; 0.8542 0.1362 0.8911; 0.8405 0.3953 0.1250; 0.8986 0.3928 0.3794; 0.8421 0.3769 0.6325; 0.9100 0.3919 0.8798; 0.8944 0.6367 0.1327; 0.8484 0.6549 0.3801; 0.8824 0.6240 0.6328; 0.8499 0.6422 0.8829; 0.8431 0.8828 0.1318; 0.9233 0.9067 0.3668; 0.8523 0.8720 0.6276; 0.9205 0.8942 0.8692"}}, "notes_on_the_results": {"doubts": ["In r²SCAN the band with the layers changing roles settled on another way than in r²SCAN+rVV10, so its top (53.4 meV per formula unit) isn't counted as this route's barrier.", "In PET-MAD the free path passes through a structure 47 meV per formula unit below both polar states. The barrier that is given counts from the start, and the climb out of that structure is larger."]}, "run_times": ["tighter r²SCAN+rVV10 relaxations of the phases in our DFT code, 6 runs (94 atoms): 62 to 94 s each on 8 vCPUs (AMD EPYC 9755, Intel Xeon).", "one route's r²SCAN+rVV10 relaxations and elastic bands in our DFT code, with starts and steps from PET-MAD, 4 runs (94 atoms): 859 to 2,819 s each on 8 vCPUs (AMD EPYC 9755, Intel Xeon 6975P-C).", "a search for paths with PET-MAD, and its r²SCAN+rVV10 saddles in our DFT code, 2 runs (94 atoms): 1,599 to 2,150 s each on 16 vCPUs (AMD EPYC 9755, Intel Xeon 6975P-C).", "r²SCAN+rVV10 single points in our DFT code, with a search for lower electronic states and Bader charges (94 atoms): 2,275 s on 8 vCPUs (AMD EPYC 9755).", "the phases, bands and saddle relaxed again in r²SCAN, in our DFT code, with steps from PET-MAD (94 atoms): 3,937 s on 8 vCPUs (AMD EPYC 9755).", "tighter r²SCAN relaxations of the phases in our DFT code (94 atoms): 397 s on 8 vCPUs (AMD EPYC 9755).", "r²SCAN single points in our DFT code, with a search for lower electronic states (94 atoms): 980 s on 8 vCPUs (AMD EPYC 9755).", "the phases, bands and saddle relaxed again in PBEsol, in our DFT code, with steps from PET-MAD (94 atoms): 2,388 s on 8 vCPUs (AMD EPYC 9755).", "tighter PBEsol relaxations of the phases in our DFT code (94 atoms): 336 s on 8 vCPUs (AMD EPYC 9755).", "PBEsol single points in our DFT code, with a search for lower electronic states (94 atoms): 253 s on 8 vCPUs (AMD EPYC 9755).", "the phases, bands and saddle relaxed again in LDA, in our DFT code, with steps from PET-MAD (94 atoms): 2,754 s on 8 vCPUs (AMD EPYC 9755).", "tighter LDA relaxations of the phases in our DFT code (94 atoms): 211 s on 8 vCPUs (AMD EPYC 9755).", "LDA single points in our DFT code, with a search for lower electronic states (94 atoms): 222 s on 8 vCPUs (AMD EPYC 9755).", "HSE06 single points in our DFT code, with a search for lower electronic states (94 atoms): 76 s on one H100.", "r²SCAN+rVV10 single points in our DFT code, with a search for lower electronic states and Berry phases (94 atoms): 3,579 s on 8 vCPUs (AMD EPYC 9755).", "r²SCAN single points in our DFT code, with a search for lower electronic states and Berry phases (94 atoms): 3,542 s on 8 vCPUs (AMD EPYC 9755).", "PBEsol single points in our DFT code, with a search for lower electronic states and Berry phases (94 atoms): 942 s on 8 vCPUs (AMD EPYC 9755).", "LDA single points in our DFT code, with a search for lower electronic states and Berry phases (94 atoms): 788 s on 8 vCPUs (AMD EPYC 9755)."]}